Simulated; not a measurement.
{"formula": "Y5In2Bi2", "space_group": "Cmce", "property": "dilute substitutional solute", "of": {"solute": "Si"}, "method": {"name": "r²SCAN+rVV10 supercell, relaxed in a fixed cell and corrected for its strain", "program": "dft", "known_error": "In pure non-magnetic metals, plain r²SCAN missed 22 measured heats of solution by 0.13 eV on average and up to 0.5, 32 changes of volume by 0.6 Å³ and up to 3.8, with transition metals' the worst, and 18 bindings with a vacancy by 0.07 eV and up to 0.2, and all three heats at saturation were 0.3 to 0.7 eV too high; no compound was checked; no magnet was checked in this functional."}, "notes": ["One atom of Si took the place of one of In or Bi or Y in a ferromagnetic supercell of 54 atoms that repeats every 11.6 Å, and the atoms were relaxed in the fixed cell. Each of four unlike sites was calculated.", "An element's sites are numbered in the order in which the structure lists them.", "The values leave out spin–orbit coupling."], "caution": "The crystal's structure or ground state is in some doubt; see the notes after the results.", "values": {"replaces": "In", "heat_of_solution_from_its_element_eV": -1.58, "chemical_potential_of_the_replaced_atom_for_that_heat_from_its_element_eV": -1.31, "heat_of_solution_at_saturation_eV": 0.25, "change_of_volume_Å3_per_solute_atom": -10.8}, "structure": {"cell": {"a": 15.693, "b": 8.171, "c": 8.174}, "sites": [["Y", "4a", 0, 0, 0], ["Y", "16g", 0.1327, 0.1689, 0.333], ["In", "8f", 0, 0.1289, 0.6284], ["Bi", "8d", 0.2053, 0, 0]], "relaxed_in": "r²SCAN+rVV10", "starting_structure": "a calculated one from the Alexandria database"}, "ground_state": {"method": "r²SCAN+rVV10", "program": "dft", "energy_above_hull_meV_per_atom": 0, "magnetic_order": "ferromagnetic", "kind_of_order_is_decided_in_this_method": false}, "notes_on_the_results": {"notes": ["Its heat of solution on In is −1.58 eV, counted from Si (space group Fd-3m), so dissolving it gives off heat. That is for the growth of the host that favours the solute most, with a chemical potential, counted from the element at 0 K, of −1.31 eV for In, in equilibrium with solid YBi from the Materials Project and solid Y₁₀In₃Bi₃ from Alexandria. The heat would be −1.41 eV on Bi, 1.92 eV on Y1 and 1.93 eV on Y2, in the growth that favours each. So those differences needn't be site preferences. The Si prefers the site of In to that of Bi by 0.26 eV where the host is grown poorest in In, the site of In to that of Bi by 0.08 eV where it is poorest in Bi, and the site of In to that of Bi by 0.04 eV where it is poorest in Y. At saturation the heat on In is 0.25 eV, with chemical potentials, counted from the elements at 0 K, of −1.38 eV for Si and −0.86 eV for In, in equilibrium with solid Y₅Si₂Bi₂ from Alexandria. That heat depends on how stable solid Y₅Si₂Bi₂ really is, for which only a predicted structure was used. The higher the heat at saturation, the less dissolves.", "With the Si on In, relaxing moves the nearest atoms: 1 In by 0.05 Å outwards; 8 Y by 0.09 Å inwards on average. The Si ends 0.08 Å off the site, and as nearest neighbours has 8 Y at 2.99 to 3.14 Å and 1 In at 3.10 Å. By the cell's stress and the host's bulk modulus, each atom of Si would shrink the crystal by 10.8 Å³, or 37% of a mean atom's volume. The Si has next to no moment. It changes the crystal's net moment by −1.18 μB.", "On Bi the Si would change the volume by −13.1 Å³, and has 7 Y at 3.02 to 3.11 Å. On Y1 it would change the volume by −14.6 Å³, and has 2 Bi at 3.23 Å, 4 In at 3.24 to 3.32 Å and 8 Y at 3.60 Å. On Y2 it would change the volume by +1.3 Å³, ends 1.26 Å off the site, and has 3 In at 2.65 to 2.74 Å and 3 Y at 3.02 to 3.09 Å.", "No site between the atoms was calculated. Each cell was relaxed again after the Si had been pushed 0.3 Å off its place, so that no symmetry could hold it. That gained no more than 0.02 eV. A lower form may still have been missed. Zero-point motion and the entropy of vibrations are left out.", "The remaining notes are on the crystal's structure and ground state.", "The magnetic order is undecided, since a rougher run with opposed spins, which are slight within the atomic spheres, ended near or below parallel spins and wasn't followed up. DFT often gives a metal weak moments that the real one lacks, so this one's may not be real."]}, "run_times": {"this_property": ["Choice of a supercell: 2 s on 16 vCPUs (AMD EPYC).", "r²SCAN+rVV10 single point, 6 runs (spin-polarised): from 98 s (18 atoms, 288 k-points) to 24 min (54 atoms, 96 k-points) on 16 vCPUs (Intel Xeon), summing to 56 min.", "r²SCAN+rVV10 single point (54 atoms, 96 k-points, spin-polarised): 11 min on 32 vCPUs (Intel Xeon).", "r²SCAN+rVV10 relaxation in a fixed cell, 13 runs (54 atoms, 12 k-points, spin-polarised): from 43 s (4 steps) to 12 min (12 steps) on 16 vCPUs, summing to 57 min.", "Together these used 36 vCPU-hours.", "Its runs, timed or not, include those on the perfect crystal, but not any shared ones behind its elements' energies and its competing phases."]}}